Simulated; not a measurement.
{"formula": "CsCd2", "space_group": "Imma", "property": "plasma frequency and Fermi velocity", "method": {"name": "r²SCAN", "program": "The DFT code and BoltzTraP2 26.3.1", "known_error": "In our tests on 28 metals, its plasma frequencies missed the measured ones by 13% in the median and were mostly too high, most of all in the magnets Fe and FeSn, at 1.7 and 2.6 times the measured."}, "notes": ["BoltzTraP2 interpolated the bands from 1106 irreducible k-points. The sums over the Fermi surface are at 300 K, without spin–orbit coupling. The plasma frequency is Drude's, unscreened. All electrons are taken to have one mean free path λ, which isn't calculated. Correlations that make electrons heavier are left out."], "structure": {"cell": {"a": 5.507, "b": 9.167, "c": 8.825}, "sites": [["Cs", "4e", 0, 0.25, 0.0733], ["Cd", "8h", 0, 0.084, 0.6675]], "relaxed_in": "r²SCAN", "starting_structure": "a calculated one, made by putting other elements into a structure from the Materials Project or the Crystallography Open Database and relaxing it with the learned potential PET-OMat"}, "values": {"plasma_frequency_eV": 2.78, "rms_fermi_velocity_1e5_m_per_s": 4.1, "resistivity_times_mean_free_path_1e-16_ohm_m2": 29.4, "lowest_plasma_frequency_eV": 2.43, "highest_plasma_frequency_eV": 3.33, "resistivity_times_mean_free_path_along_best_axis_1e-16_ohm_m2": 22.5, "resistivity_times_mean_free_path_along_worst_axis_1e-16_ohm_m2": 34.9}, "ground_state": {"method": "r²SCAN", "program": "dft", "energy_above_hull_meV_per_atom": 59, "magnetic_order": "none"}, "notes_on_the_results": {"notes": ["The plasma frequency is 3.33 eV along a, 2.47 along b and 2.43 along c, with a root mean square of 2.78. On their own k-mesh, these sums have 0.65 states per eV and atom at the Fermi level.", "The resistivity times λ is 22.5 × 10⁻¹⁶ Ω m² along a, 34.6 along b and 34.9 along c, with a harmonic mean of 29.4."]}, "run_times": {"this_property": ["r²SCAN single point with band energies (6 atoms, 180 k-points, bands at 71 k-points): 24 s on 4 vCPUs (Intel Xeon).", "r²SCAN single point with band energies, 6 runs (6 atoms, 180 k-points): from 13 s (bands at 163 k-points) to 30 s (bands at 1,106 k-points) on 16 vCPUs (Intel Xeon), summing to 2.1 min.", "BoltzTraP2, band interpolation and Boltzmann transport, 4 runs (6 atoms): from 4 s (4 bands, 71 irreducible k-points) to 10 s (5 bands, 1,106 irreducible k-points) on 4 vCPUs (AMD EPYC), summing to 26 s.", "Together these used 38 vCPU-minutes."]}}